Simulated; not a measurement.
{"formula": "Pr2Pd2In", "space_group": "P4/mbm", "property": "optical response and colour of a metal", "method": {"name": "r²SCAN", "program": "our DFT code", "known_error": "In our tests on 21 metals, its reflectance near 633 nm missed the measured one by 4 percentage points in the median, but by 19 to 28 in copper, TiN and AuAl₂, and in an earlier test by 38 in VN."}, "notes": ["The spectrum is that of independent particles, without local fields or spin–orbit coupling. The free electrons' damping isn't calculated, but taken as 0.1 eV. The transitions between bands are smeared by 0.1 eV, and their lifetimes, which would smooth peaks and dips, are left out.", "A reflectance is a flat surface's at normal incidence, and the colour is that of its mirror reflection in daylight. They and ε are means over polarisations. The film is free-standing and has that mean ε, and the sunlight is AM1.5G. The sphere is far smaller than the wavelength, and a value for a range is a mean over photon energy. The dip is the lowest clear local minimum from 390 to 750 nm, and its place is only rough.", "The 4f electrons of Pr are held in the core, so every transition from or to them is missing.", "The lowest plasmon is taken as the first energy at which ε₁ rises through zero with an ε₂ under 2, or under 5 if that zero is sharp. The strongest peak of energy loss can lie far higher. Over 8 eV ε₁ often grazes zero, so the plasmon can be many eV wide, and another zero could have counted. Its energy hasn't been tested against measurement.", "The remaining notes are on the crystal's structure and ground state.", "Pr is calculated as trivalent, with its 4f electrons held in the core, so their moment and levels are left out. Its PAW file is pslibrary's, regenerated with an added f projector that was set by agreement with VASP."], "values": {"unscreened_plasma_energy_of_free_electrons_eV": 3.56, "least_unscreened_plasma_energy_over_polarisations_eV": 3.38, "polarisation_of_plasmon_and_onset": "along c", "lowest_plasmon_eV": 10.45, "interband_onset_eV": null, "reflectance_percent": {"450 nm": 48, "550 nm": 48, "633 nm": 49, "650 nm": 51}, "permittivity_at_633_nm": {"ε1": -1.2, "ε2": 15}, "dip_in_reflectance": {"wavelength_nm": 410, "reflectance_percent": 45}, "interband_ε2": {"0.5 eV": 73, "0.75 eV": 62, "1 eV": 35, "1.25 eV": 20, "1.5 eV": 17, "2 eV": 14, "3 eV": 13, "5 eV": 6.1}, "plasmonic_quality_−ε1/ε2_at_633_nm": 0.08, "colour_CIELAB": {"L*": 75, "a*": 0, "b*": 1, "C*": 1}, "sunlight_absorbed_by_an_opaque_piece_percent": 42, "daylight_through_a_10_nm_film_percent": 31, "width_of_hyperbolic_range_eV": 0.0, "absorption_of_a_small_sphere_in_water_um2_per_um3": {"400 to 700 nm": 17, "700 to 1350 nm": 6.8}, "mean_interband_ε2_from_800_to_2500_nm": 40}, "structure": {"cell": {"a": 7.858, "c": 3.92}, "sites": [["Pr", "4g", 0.1766, 0.6766, 0], ["Pd", "4h", 0.3738, 0.8738, 0.5], ["In", "2b", 0, 0, 0.5]], "relaxed_in": "r²SCAN", "starting_structure": "a calculated one from the Materials Project"}, "ground_state": {"method": "r²SCAN", "program": "our DFT code", "energy_above_hull_meV_per_atom": 0, "magnetic_order_without_4f_moments": "none"}, "notes_on_the_results": {"notes": ["The free electrons' plasma energy is 3.56 eV (3.4 across c and 3.9 along c). The plasmon is given for light polarised along c, where the crystal conducts best. That polarisation's ε₁ first rises through zero at 1.92 eV, but with an ε₂ of 10 that is too damped to count as a plasmon. The lowest zero that is sharp, or has little loss, is the plasmon at 10.45 eV.", "For light polarised along c, the ε₂ of the transitions between bands is already over 1 at 0.3 eV, the lowest energy that is looked at, so no onset is given. A clear window, in which it stays under 1 just above the plasmon, is looked for only where the plasmon lies under 5 eV.", "At 633 nm, by axis, ε is −2.3 + 17i across c and 1.0 + 9.8i along c. Depending on the polarisation, it reflects 54% across c and 40% along c, a contrast of 14 points.", "The absorption of a small sphere of it in water has no strong, clear peak between 0.5 and 5 eV, but rises to 81 μm² per μm³ by 5 eV. The sphere's plasmon needs ε₁ near −3.5 and a small ε₂.", "From 1.92 eV to 2.95 eV, ε₁ is negative for one polarisation and positive for another. But to count as hyperbolic it has to be larger in size than ε₂ in both, and no such range is 0.05 eV wide. Within that stretch it comes nearest at 2.20 eV, where ε is −2.9 + 15i across c and 6.8 + 11i along c."]}, "run_times": {"this_property": ["Our DFT code, r²SCAN single point with independent-particle optics (10 atoms, 252 k-points, 108 empty bands): 44 min on 4 vCPUs (AMD EPYC)."]}}